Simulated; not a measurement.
{"formula": "BiCuSe3", "space_group": "C2/m", "property": "Bader charges", "method": {"name": "r²SCAN+rVV10, with Bader's analysis of the density", "program": "our DFT code", "known_error": "In our tests on over 100 crystals, our DFT code's and VASP's mean charges of an element differed by 0.01 e in the median, and by about 0.3 e at most, in perchlorates, where our DFT code's match a calculation with all the electrons."}, "notes": ["Sites are numbered by element in the order of the structure's list, and are given only where an element's atoms differ by 0.05 e or more.", "A Bader charge is not an oxidation state: in a salt it's usually smaller, and in an alloy it also counts how the atoms share the space.", "Our own script averages the atoms' charges, and gives any maximum of the density on a bond between two like atoms of a non-metal or metalloid to those atoms.", "Electrons between the atoms, as in an electride, count as an atom's unless the density has a maximum there.", "The values leave out spin–orbit coupling."], "structure": {"cell": {"a": 15.042, "b": 4.71, "c": 7.831, "beta": 106.26}, "sites": [["Bi", "4i", 0.1417, 0, 0.3237], ["Cu", "4i", 0.3419, 0, 0.1136], ["Se", "4i", 0.1776, 0, 0.9791], ["Se", "4i", 0.3373, 0, 0.4369], ["Se", "4i", 0.4958, 0, 0.847]], "relaxed_in": "r²SCAN+rVV10", "starting_structure": "a calculated one from the Alexandria database"}, "values": {"mean_charges_e": {"Bi": 1.1, "Cu": 0.5, "Se": -0.54}, "charges_of_unlike_sites_e": {"Se1": -0.51, "Se2": -0.74, "Se3": -0.36}, "mean_basin_volumes_Å3": {"Bi": 27.8, "Cu": 13.3, "Se": 30.2}}, "ground_state": {"method": "r²SCAN+rVV10", "program": "our DFT code", "energy_above_hull_meV_per_atom": 137, "magnetic_order": "none"}, "run_times": {"this_property": ["Our DFT code, r²SCAN+rVV10 single point with Bader charges (10 atoms, 392 k-points): 21 s on 16 vCPUs (AMD EPYC)."]}}